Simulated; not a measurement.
{"formula": "VO(TeO3)", "space_group": "P2_1/c", "property": "effective masses", "method": {"name": "r²SCAN+U without spin–orbit coupling or phonons, as the bare bands' conductivity masses, averaged over each edge's carriers at 300 K", "program": "The DFT code and BoltzTraP2 26.3.1"}, "notes": ["A carrier's mass is the harmonic mean over directions.", "The distance to the next band is the least at one k-point, among the states within 0.1 eV of the edge.", "A density-of-states mass is that of one band with both spins which would hold as many carriers.", "The moments are held in their order, which a real crystal may have lost at 300 K. Another order, even of nearly the same energy, can halve or double a heavy mass.", "These masses can depend strongly on the U, and with the same U two codes differed by a quarter in one of our tests. Real carriers in such a crystal may hop as small polarons, which are left out.", "Coordinates of k are in the reciprocal axes of the conventional cell.", "The remaining notes are on the crystal's structure and ground state.", "r²SCAN+U can choose the wrong magnetic order, or give one to a crystal that really has none.", "A U can give moments to a compound with one d electron that really has none, as it does the metal SrVO₃, and VO₂, whose ions really pair."], "caution": "Some of these results are doubtful; see the notes after them.", "values": {"electron_mass_mₑ": 3.2, "electron_masses_by_direction_mₑ": {"at 32° from c": 2.0, "along b": 3.3, "at 32° from the normal to the bc plane": 7.3}, "electron_density_of_states_mass_mₑ": 3.8, "effective_density_of_conduction_states_at_300_K_per_cm3": 1.8e+20, "conduction_bottom_at": "near k = (0.5, 0.33, 0)", "distance_to_the_next_conduction_band_of_its_spin_eV": 0.0, "distance_to_the_conduction_bottom_of_the_other_spin_eV": 0.65, "hole_mass_mₑ": 2.7, "hole_masses_by_direction_mₑ": {"along a": 1.6, "along b": 3.0, "normal to the ab plane": 6.2}, "hole_density_of_states_mass_mₑ": 2.0, "effective_density_of_valence_states_at_300_K_per_cm3": 7e+19, "valence_top_at": "Γ", "distance_to_the_next_valence_band_of_its_spin_eV": 0.0, "distance_to_the_valence_top_of_the_other_spin_eV": 1.24}, "structure": {"cell": {"a": 5.114, "b": 4.944, "c": 12.675, "beta": 106}, "sites": [["V", "4e", 0.1182, 0.2237, 0.067], ["Te", "4e", 0.3223, 0.195, 0.3341], ["O", "4e", 0.0723, 0.0769, 0.2019], ["O", "4e", 0.126, 0.0491, 0.4304], ["O", "4e", 0.2391, 0.548, 0.5142], ["O", "4e", 0.4456, 0.1121, 0.6597]], "relaxed_in": "r²SCAN+U (U = 1 eV on V)", "starting_structure": "a calculated one from the Materials Project"}, "ground_state": {"method": "r²SCAN+U", "program": "dft", "energy_above_hull_meV_per_atom": 0, "magnetic_order": "ferromagnetic"}, "notes_on_the_results": {"notes": ["The gap of these bands, 1.33 eV, is well under HSE06's, 2.61, but HSE06 can overstate the gaps of such compounds, so either may be the nearer.", "The remaining notes are on the crystal's structure and ground state.", "Another structure of this formula, a measured one (COD 1530411) in space group P2_1/c too but with its atoms arranged differently, lies 10 meV per atom above the crystal.", "The gap depends on the magnetic order: on the k-points of the final runs in r²SCAN+U, an order with opposed spins at +1.2 meV per V has a gap about 0.4 eV wider than the given order's."], "on_the_method": {"known_error": "We have no test on magnets or on bands as narrow as its electrons', whose masses depend strongly on the functional and the U, and whose real carriers often hop as small polarons."}}, "run_times": {"this_property": ["r²SCAN+U single point with band energies, 7 runs (24 atoms, 144 k-points, spin-polarised): from 25 s (bands at 1 k-point) to 88 s (bands at 320 k-points) on 16 vCPUs (AMD EPYC), summing to 6.6 min.", "BoltzTraP2, band interpolation and Boltzmann transport (24 atoms, 12 bands, 678 irreducible k-points): 45 s on 4 vCPUs (AMD EPYC).", "Together these used 1.8 vCPU-hours."]}}